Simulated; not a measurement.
{"step": "Rh(acac)(cod)* + O* → Rh(cyclo[CH2CH2CHCHCH2CHCHCH])(acac)* + OH*", "abbreviations": {"acac": "acetylacetonate, C5H7O2", "cod": "1,5-cyclooctadiene, C8H12"}, "face": "Rh(111)", "about": "Part of a network of reactions for the thermal atomic layer deposition of Rh on itself. The slab was cut from the crystal at rev-vdW-DF2's lattice (a = 3.811 Å), and is 6.6 Å thick, with its lowest 50% of atoms held. In rev-vdW-DF2's tests of this slab with Cl, CO and an adatom, a finer k-mesh than the energies' moved an energy of adsorption by up to 0.01 eV (0.6%), a wider cell (where the site was the same) by 0.04 eV (2.1%), and more held layers by 0.06 eV (3.0%), where the percentages are of those energies' mean size. The clean slab has no moment in rev-vdW-DF2, but r²SCAN+rVV10 has a magnetic state that is 3 meV an atom lower, which isn't used.", "method": "Plane-wave PAW DFT in our DFT code. rev-vdW-DF2 made the structures and vibrations, from starts that learned potentials proposed, and r²SCAN+rVV10, optB88-vdW and RPBE are single points on those structures. optB88-vdW is close kin to rev-vdW-DF2, so their agreement shows little, and RPBE has no dispersion, so it binds large fragments too weakly. A star marks what is adsorbed. Each fragment is alone in its cell on a clean face, where a film that grows is crowded and rough. Energies are electronic, with no zero-point energy unless they say so. The slab is Rh100, with its lowest 50 atoms held, in a cell of 1.57 nm² by 27.5 Å, with a dipole correction. Its k-mesh is 2×2 shifted for structures and 3×3 for energies, which are extrapolated from a Gaussian smearing of 0.2 eV. Each energy had a search for lower electronic states. rev-vdW-DF2's also tested for a magnet, and the other methods have spin only where it found one. Wavenumbers are with the slab held still, so by the reduced mass the stretch of a bond to one of its atoms is too low, by up to about half where that atom is much the lighter. Reactants and products are each at their lowest found, and apart, from runs that aren't among those timed here. For a metal complex that any cycle doses, a whole silane, H2, O2, O3 and N2O, that is only among the forms in which it lands from the gas. Atoms count as bonded within 1.22 times the sum of their covalent radii plus 0.1 Å, and hollows of different stacking aren't told apart.", "search": "The learned potential PET-MAD began 18 scans and 40 guesses with the bonds half made, and refined the lowest, which it also tried at 24 other places. Another learned potential climbed from 32 copies of the lowest tops. DFT tried 3 of the lowest paths, and a lower one may exist. Moves between sites and conformers are taken to be faster than the step. One calculator jumped between all these structures, which is the likely cause of any warning on its trajectory's energy.", "known_errors": ["Against 15 barriers of small molecules on Ru, Rh, Ir and NiAl, derived from measurements (three are those of functionals that match molecular beams, one of them RPBE), the mean absolute error was 0.41 eV (46% of the mean size) in rev-vdW-DF2, 0.50 (55%) in r²SCAN+rVV10, 0.35 (39%) in optB88-vdW and 0.16 (18%) in RPBE. On average rev-vdW-DF2 put the 7 from the gas 0.56 eV (77%) too low, the 5 splittings on the surface 0.29 eV (31%) too low and the 3 recombinations 0.28 eV (22%) too high. In rev-vdW-DF2, 29 differences between them of over 0.2 eV (0.87 on average) were 58% off, and 86% had the right sign. So rev-vdW-DF2 missed our pass mark (0.2 eV and 25%, with differences under 50% off and 85% right in sign). RPBE met it. Trends between faces are barely tested. No measured case had a halogen, a precursor or a large ligand, or was on Mo or a silicide.", "In all 26 whole reactions that were checked against tabulated enthalpies (of metal halides, carbonyls and RuO₄), all four methods put the way from the gaseous precursor to the film too far uphill, by a mean 1.6 to 1.9 eV a molecule (47% to 57% of the mean size). Their spread doesn't show this error, and how it's shared among the steps is unknown.", "A random 162 steps were searched again on PET-MAD alone, about three times as hard and from another seed. In rev-vdW-DF2 its top was over 0.1 eV lower (about 14% of a typical barrier) in 24, and that much higher in 11. Only 10 of the lower ones were converged saddles that lead to the products, and those were at most 0.5 eV lower.", "As a test of the program alone, VASP made r²SCAN+rVV10 single points on the same structures for 1099 steps of smaller fragments without spin. Its barriers differed from our DFT code's by a mean 0.004 eV (0.6% of their mean size), and by at most 0.03."], "outcome": "The top is a saddle that was converged on DFT's forces, with a negative curvature along its mode. DFT relaxations from its two sides gave the structures before and after it. Those could stop at 0.05 eV/Å, so either may be a shelf and no true minimum.", "top_above_the_reactants_eV": {"rev-vdW-DF2": 1.66, "r²SCAN+rVV10": 1.71, "optB88-vdW": 1.83, "RPBE": 2.07, "range": "0.41 eV, 23% of their mean size (0.17 eV without RPBE)"}, "reaction_energy_eV": {"rev-vdW-DF2": 0.0, "r²SCAN+rVV10": -0.14, "optB88-vdW": 0.13, "RPBE": 0.53, "range": "0.67 eV, 335% of their mean size (0.27 eV without RPBE)", "signs": "differ"}, "rates": {"about": "By transition-state theory, at kT/h over the highest in free energy of the top and the two sides, with no tunnelling, diffusion or count of equivalent paths. Where two fragments meet, a constant is per site, and is to be multiplied by both coverages. The adsorbate's atoms vibrate harmonically on a rigid slab, with imaginary modes and those under 50 cm⁻¹ raised to that, which understates the entropy of what is loosely bound.", "°C": [200, 300, 400], "forward": {"rev-vdW-DF2_zero_point_change_to_the_top_eV": -0.23, "rev-vdW-DF2_prefactor_over_the_top_at_300_°C_per_s": "6.7e+12", "log10_rate_constant_per_s": {"rev-vdW-DF2": [-2.5, 0.3, 2.2], "r²SCAN+rVV10": [-3.0, -0.2, 1.9], "optB88-vdW": [-4.3, -1.2, 0.9], "RPBE": [-6.9, -3.4, -0.9], "range": [4.4, 3.7, 3.1], "range_without_RPBE": [1.8, 1.5, 1.3]}}, "backward": {"rev-vdW-DF2_zero_point_change_to_the_top_eV": -0.12, "rev-vdW-DF2_prefactor_over_the_top_at_300_°C_per_s": "5.7e+12", "log10_rate_constant_per_s": {"rev-vdW-DF2": [-3.6, -0.7, 1.3], "r²SCAN+rVV10": [-5.6, -2.4, -0.2], "optB88-vdW": [-4.1, -1.1, 0.9], "RPBE": [-2.4, 0.3, 2.1], "range": [3.2, 2.7, 2.3], "range_without_RPBE": [2.0, 1.7, 1.5]}}}, "in_rev-vdW-DF2": {"apart": {"Rh(acac)(cod)*": "Rh to 2 Rh; C to 1 Rh (×3); O to 1 Rh (×2)", "O*": "O to 3 Rh", "Rh(cyclo[CH2CH2CHCHCH2CHCHCH])(acac)*": "Rh to 3 Rh; C to 1 Rh (×5); O to 1 Rh (×2)", "OH*": "O to 3 Rh"}, "along_the_path": {"before": {"eV_against_the_top_on_the_structures_mesh": -1.64, "parting_C30–H32_Å": 1.11, "forming_H32–O36_Å": 4.31, "bonded": "Rh to 2 Rh; C to 1 Rh (×3); O to 1 Rh (×2); O to 3 Rh"}, "top": {"eV_against_the_top_on_the_structures_mesh": 0.0, "parting_C30–H32_Å": 1.4, "forming_H32–O36_Å": 1.43, "bonded": "Rh to 3 Rh; C to 1 Rh (×5); O to 1 Rh (×2); H to 1 Rh; O to 2 Rh"}, "after": {"eV_against_the_top_on_the_structures_mesh": -1.1, "parting_C30–H32_Å": 2.38, "forming_H32–O36_Å": 0.98, "bonded": "Rh to 3 Rh; C to 1 Rh (×5); O to 1 Rh (×2); H to 1 Rh; O to 2 Rh"}}, "at_the_top": {"bonds_to_the_slab_Å": {"Rh1–Rh(s)": [2.75, 2.83, 3.0], "C6–Rh(s)": [2.12], "O7–Rh(s)": [2.19], "C8–Rh(s)": [2.19], "C10–Rh(s)": [2.23], "O15–Rh(s)": [2.17], "C28–Rh(s)": [2.46], "C30–Rh(s)": [2.35], "H32–Rh(s)": [1.84], "O36–Rh(s)": [2.0, 2.01]}, "own_bonds_Å": {"C2–C6": 1.52, "Rh1–O7": 2.08, "C6–O7": 1.4, "C6–C8": 1.48, "C8–C10": 1.44, "C10–C11": 1.51, "Rh1–O15": 2.29, "C10–O15": 1.35, "Rh1–C16": 2.12, "Rh1–C18": 2.12, "C16–C18": 1.43, "C18–C20": 1.51, "C20–C23": 1.54, "Rh1–C26": 2.09, "C23–C26": 1.52, "Rh1–C28": 2.15, "C26–C28": 1.43, "C28–H29": 1.14, "C28–C30": 1.52, "C30–H32": 1.4, "C16–C33": 1.52, "C30–C33": 1.54}, "bader_charge_e": -1.06, "bader_charges_e": {"Rh1": 0.6, "C2": 0.03, "C6": 0.43, "O7": -0.98, "C8": -0.09, "C10": 0.55, "C11": 0.02, "O15": -1.03, "C16": -0.09, "C18": -0.07, "C20": 0.06, "C23": 0.05, "C26": -0.07, "C28": -0.15, "C30": -0.17, "C33": 0.04, "O36": -0.82}, "work_function_eV": {"clean": 5.42, "with_it": 4.17}, "d_band_centre_of_the_bonded_atoms_when_clean_eV": -1.77, "largest_move_of_a_slab_atom_Å": 0.18, "wavenumbers_cm-1": "1429i 49 74 79 101 103 111 124 147 167 173 179 215 216 227 232 249 251 261 279 299 309 316 366 371 377 395 397 412 440 477 486 499 504 531 553 579 641 675 695 770 786 803 817 827 830 836 860 868 873 928 931 941 954 975 987 991 997 1005 1024 1051 1056 1072 1125 1150 1161 1166 1183 1185 1209 1218 1252 1255 1283 1291 1315 1340 1342 1344 1365 1389 1399 1409 1411 1414 1417 1418 1430 1442 1453 2376 2828 2870 2892 2892 2895 2916 2941 2948 2952 2958 2977 2988 3013 3017 3018 3027 3034", "structure_Å": "Rh1 0.00 0.00 2.36; C2 -1.97 3.57 3.04; H3 -2.92 4.13 3.05; H4 -1.78 3.18 4.06; H5 -1.16 4.27 2.78; C6 -2.02 2.43 2.05; O7 -0.75 1.87 1.85; C8 -3.17 1.52 2.17; H9 -4.04 2.01 2.61; C10 -3.23 0.08 2.23; C11 -4.38 -0.56 2.97; H12 -5.28 0.06 2.95; H13 -4.61 -1.55 2.54; H14 -4.07 -0.72 4.02; O15 -2.16 -0.74 2.10; C16 1.85 0.77 3.06; H17 2.08 1.70 2.53; C18 0.85 0.89 4.09; H19 0.42 1.88 4.21; C20 0.72 -0.01 5.29; H21 1.47 0.25 6.06; H22 -0.27 0.17 5.74; C23 0.84 -1.50 4.90; H24 0.28 -2.12 5.62; H25 1.89 -1.83 4.95; C26 0.28 -1.73 3.51; H27 -0.68 -2.25 3.45; C28 1.13 -1.84 2.35; H29 0.81 -2.71 1.69; C30 2.62 -1.60 2.42; H31 3.02 -2.44 3.04; H32 3.73 -2.06 1.70; C33 2.98 -0.25 3.08; H34 3.31 -0.42 4.12; H35 3.85 0.19 2.56; O36 5.00 -2.68 1.56; Rh(s) 0.35 -1.58 0.03; Rh(s) -0.97 0.83 -0.07; Rh(s) 1.69 0.80 0.01; Rh(s) -2.38 3.14 0.09; Rh(s) -3.73 0.79 0.17; Rh(s) -2.34 -1.53 0.09; Rh(s) 2.99 -1.52 0.11; Rh(s) 4.40 -3.89 0.07; Rh(s) 5.73 -1.55 0.07"}}, "notes": ["Rh(acac)(cod)* is taken as it lands from the gas, with no full bond from its Rh to the slab. A form with one may be much lower, and may be the one in which it lands on another face.", "Whatever has over nine atoms other than H is in a wider cell than the rest. Each energy is taken against its own cell's clean slab."], "run_times": ["a search for a fragment's poses with the learned potential PET-MAD (135 atoms): 2,110 s on 16 vCPUs (AMD EPYC).", "a search for a step's saddles with the learned potential PET-MAD (136 atoms): 2,745 s on 16 vCPUs (AMD EPYC).", "rev-vdW-DF2 search for a saddle and its ends in our DFT code, with the learned potential PET-MAD choosing the steps, 2 runs (136 atoms): 2,298 to 7,296 s each on 16 vCPUs (Intel Xeon).", "rev-vdW-DF2 relaxation of a slab in our DFT code (100 atoms): 59 s on 16 vCPUs (AMD EPYC).", "rev-vdW-DF2 single point on a slab in our DFT code, with a search for lower electronic states, 3 runs (100 to 136 atoms): 39 to 997 s each on 16 vCPUs (AMD EPYC).", "r²SCAN+rVV10 single point on a slab in our DFT code, with a search for lower electronic states, 2 runs (100 to 136 atoms): 298 to 567 s each on 16 vCPUs (AMD EPYC).", "optB88-vdW single point on a slab in our DFT code, with a search for lower electronic states, 2 runs (100 to 136 atoms): 86 to 160 s each on 16 vCPUs (AMD EPYC).", "RPBE single point on a slab in our DFT code, with a search for lower electronic states, 2 runs (100 to 136 atoms): 68 to 104 s each on 16 vCPUs (AMD EPYC).", "searches for saddles and their ends with a learned potential, and not DFT (136 atoms): 8 s on one shared H100.", "rev-vdW-DF2 force constants of an adsorbate by finite differences in our DFT code, 6 runs (136 atoms): 1,385 to 3,816 s each on 16 vCPUs (AMD EPYC, Intel Xeon)."]}